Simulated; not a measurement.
{"formula": "MgI2", "space_group": "P-3m1", "property": "relaxed structure and ground state", "method": {"name": "optB88-vdW", "program": "VASP 6.6.1", "in_general": "The crystal is relaxed with density functional theory in VASP, a plane-wave PAW code, using optB88-vdW, a nonlocal van der Waals functional, with spin. DFT starts from a learned potential's guess (PET-MAD or PET-OMat) where that lies near the starting structure, and from the starting structure too where the guess goes far. A few collinear magnetic orders are tried wherever a moment survives, and the relaxation keeps the starting symmetry unless such an order lowers it. All this is at 0 K, for perfectly ordered crystals, without zero-point energy, spin–orbit coupling or a Hubbard U. VASP gives the energies, forces and stresses, and our own optimiser moves the atoms and the cell, with the stress corrected for the finite cutoff.", "caveats": ["Spin–orbit coupling, which is left out, may narrow this gap. In our tests on 207 iodides, pooled over methods from PBE and r²SCAN to hybrids and G₀W₀, it took 0.2 eV off the gap in the median, and up to 0.5."]}, "values": {"volume_Å3_per_atom": 34.66, "density_g_per_cm3": 4.44, "formation_energy_eV_per_atom": -1.124, "band_gap_eV": 3.44, "least_direct_gap_eV": 3.56, "magnetic_order": "none"}, "structure": {"cell": {"a": 4.18, "c": 6.871}, "sites": [["Mg", "1a", 0, 0, 0], ["I", "2d", "1/3", "2/3", 0.2444]], "relaxed_in": "optB88-vdW", "starting_structure": "a measured one from the Crystallography Open Database", "before_relaxation": {"space_group": "P-3m1", "cell": {"a": 4.154, "c": 6.862}, "sites": [["Mg", "1a", 0, 0, 0], ["I", "2d", "1/3", "2/3", 0.2424]]}}, "measured": ["Measured at 150 K: a = 4.154 Å and c = 6.862 Å (Brogan et al., Acta Crystallographica C, 2003; COD 2013551). The relaxed volume is 1.4% larger. In the measured cell, the relaxed fractional coordinates put every atom within 0.02 Å of its measured place."], "notes_on_the_results": {"notes": ["Relaxed MgI₂: space group P-3m1, 3 atoms in the primitive cell, 34.66 Å³ per atom, 4.44 g/cm³", "Neighbours: Mg has 6 I at 2.94 Å [MgI₆ octahedron]. I has 3 Mg at 2.94 Å.", "The strongest bonds, judged by their lengths, form layers, and the shortest contact between those is I–I at 4.26 Å.", "Formation energy: −1.124 eV per atom, from hcp Mg (space group P6_3/mmc) and solid I₂ (space group Cmce).", "Magnetism: no moments survive from a start with parallel spins.", "Band gap (optB88-vdW): 3.44 eV, indirect, from Γ to a point near k = (0, 0.47, 0.33). The least direct gap is 3.56 eV, at Γ. Spin–orbit coupling, which is left out, may narrow this gap. In our tests on 207 iodides, pooled over methods from PBE and r²SCAN to hybrids and G₀W₀, it took 0.2 eV off the gap in the median, and up to 0.5. Here k is in the reciprocal axes of the conventional cell."]}, "run_times": {"this_calculation": ["VASP, optB88-vdW single point (3 atoms, 75 k-points, spin-polarised, light settings): 31 s on 16 vCPUs (AMD EPYC).", "The learned potential PET-OMat, finite-difference Hessian to precondition DFT's relaxation, 2 runs (3 atoms): 9 s each on 4 vCPUs (AMD EPYC).", "VASP, optB88-vdW relaxation, 2 runs (3 atoms): 45 s (240 k-points, 3 steps) and 69 s (75 k-points, 5 steps) on 16 vCPUs (AMD EPYC).", "VASP, optB88-vdW single point with band energies (3 atoms, 144 k-points, bands at 102 k-points): 83 s on 16 vCPUs (AMD EPYC).", "Together these used 62 vCPU-minutes."]}}